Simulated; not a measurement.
{"step": "COOH* → CO* + OH*", "face": "NbSi₂(10-12)", "about": "Part of a network of reactions for the thermal atomic layer deposition of NbSi2 on itself. The slab was cut from the crystal at rev-vdW-DF2's lattice (a = 4.810, c = 6.607 Å), and is 7.6 Å thick, with its lowest 52% of atoms held and Si outermost. In rev-vdW-DF2 it had the lowest surface energy, by only 1 to 3%, of 24 endings of 6 low-index faces that aren't polar, each in its smallest cell, at chemical potentials midway between those of the film's equilibria with its two neighbouring solids. In rev-vdW-DF2's tests of this slab with Cl, CO and an adatom, a finer k-mesh than the energies' moved an energy of adsorption by up to 0.006 eV (0.5%), a wider cell (where the site was the same) by 0.01 eV (1.0%), and more held layers by 0.03 eV (2.5%), where the percentages are of those energies' mean size.", "method": "Plane-wave PAW DFT in our DFT code. rev-vdW-DF2 made the structures and vibrations, from starts that learned potentials proposed, and r²SCAN+rVV10, optB88-vdW and RPBE are single points on those structures. optB88-vdW is close kin to rev-vdW-DF2, so their agreement shows little, and RPBE has no dispersion, so it binds large fragments too weakly. A star marks what is adsorbed. Each fragment is alone in its cell on a clean face, where a film that grows is crowded and rough. Energies are electronic, with no zero-point energy unless they say so. The slab is Nb27Si60, with its lowest 45 atoms held, in a cell of 1.53 nm² by 25 Å, with a dipole correction. Its k-mesh is 2×2 shifted for structures and 3×3 shifted for energies, which are extrapolated from a Gaussian smearing of 0.2 eV. Each energy had a search for lower electronic states. rev-vdW-DF2's also tested for a magnet, and the other methods have spin only where it found one. Wavenumbers are with the slab held still, so by the reduced mass the stretch of a bond to one of its atoms is too low, by up to about half where that atom is much the lighter. Reactants and products are each at their lowest found, and apart, from runs that aren't among those timed here. Atoms count as bonded within 1.22 times the sum of their covalent radii plus 0.1 Å, and hollows of different stacking aren't told apart.", "search": "The learned potential PET-MAD began 18 scans and 40 guesses with the bonds half made, and refined the lowest, which it also tried at 24 other places. Another learned potential climbed from 32 copies of the lowest tops. DFT tried 2 of the lowest paths, and a lower one may exist. Moves between sites and conformers are taken to be faster than the step. One calculator jumped between all these structures, which is the likely cause of any warning on its trajectory's energy.", "known_errors": ["Against 15 barriers of small molecules on Ru, Rh, Ir and NiAl, derived from measurements (three are those of functionals that match molecular beams, one of them RPBE), the mean absolute error was 0.41 eV (46% of the mean size) in rev-vdW-DF2, 0.50 (55%) in r²SCAN+rVV10, 0.35 (39%) in optB88-vdW and 0.16 (18%) in RPBE. On average rev-vdW-DF2 put the 7 from the gas 0.56 eV (77%) too low, the 5 splittings on the surface 0.29 eV (31%) too low and the 3 recombinations 0.28 eV (22%) too high. In rev-vdW-DF2, 29 differences between them of over 0.2 eV (0.87 on average) were 58% off, and 86% had the right sign. So rev-vdW-DF2 missed our pass mark (0.2 eV and 25%, with differences under 50% off and 85% right in sign). RPBE met it. Trends between faces are barely tested. No measured case had a halogen, a precursor or a large ligand, or was on Mo or a silicide.", "A random 162 steps were searched again on PET-MAD alone, about three times as hard and from another seed. In rev-vdW-DF2 its top was over 0.1 eV lower (about 14% of a typical barrier) in 24, and that much higher in 11. Only 10 of the lower ones were converged saddles that lead to the products, and those were at most 0.5 eV lower.", "As a test of the program alone, VASP made r²SCAN+rVV10 single points on the same structures for 1099 steps of smaller fragments without spin. Its barriers differed from our DFT code's by a mean 0.004 eV (0.6% of their mean size), and by at most 0.03."], "outcome": "The top is a saddle that was converged on DFT's forces, with a negative curvature along its mode. DFT relaxations from its two sides gave the structures before and after it. Those could stop at 0.05 eV/Å, so either may be a shelf and no true minimum.", "top_above_the_reactants_eV": {"rev-vdW-DF2": 0.86, "r²SCAN+rVV10": 0.98, "optB88-vdW": 0.76, "RPBE": 0.95, "range": "0.22 eV, 25% of their mean size (0.22 eV without RPBE)"}, "reaction_energy_eV": {"rev-vdW-DF2": -1.13, "r²SCAN+rVV10": -1.17, "optB88-vdW": -1.17, "RPBE": -1.22, "range": "0.09 eV, 8% of their mean size (0.04 eV without RPBE)", "signs": "agree"}, "rates": {"about": "By transition-state theory, at kT/h over the highest in free energy of the top and the two sides, with no tunnelling, diffusion or count of equivalent paths. Where two fragments meet, a constant is per site, and is to be multiplied by both coverages. The adsorbate's atoms vibrate harmonically on a rigid slab, with imaginary modes and those under 50 cm⁻¹ raised to that, which understates the entropy of what is loosely bound.", "°C": [200, 300, 400], "forward": {"rev-vdW-DF2_zero_point_change_to_the_top_eV": -0.08, "rev-vdW-DF2_prefactor_over_the_top_at_300_°C_per_s": "2.2e+13", "log10_rate_constant_per_s": {"rev-vdW-DF2": [5.0, 6.5, 7.6], "r²SCAN+rVV10": [3.6, 5.4, 6.7], "optB88-vdW": [6.1, 7.4, 8.4], "RPBE": [4.0, 5.7, 6.9], "range": [2.5, 2.0, 1.7], "range_without_RPBE": [2.5, 2.0, 1.7]}}, "backward": {"rev-vdW-DF2_zero_point_change_to_the_top_eV": -0.02, "rev-vdW-DF2_prefactor_over_the_top_at_300_°C_per_s": "3.0e+12", "log10_rate_constant_per_s": {"rev-vdW-DF2": [-8.5, -4.8, -2.2], "r²SCAN+rVV10": [-10.3, -6.3, -3.5], "optB88-vdW": [-7.9, -4.3, -1.8], "RPBE": [-10.5, -6.4, -3.6], "range": [2.6, 2.1, 1.8], "range_without_RPBE": [2.4, 2.0, 1.7]}}}, "in_rev-vdW-DF2": {"apart": {"COOH*": "O to 1 Si; C to 1 Nb", "CO*": "C to 1 Nb", "OH*": "O to 1 Nb and 1 Si"}, "along_the_path": {"before": {"eV_against_the_top_on_the_structures_mesh": -0.02, "parting_C2–O3_Å": 1.5, "bonded": "C to 1 Nb; O to 1 Nb"}, "top": {"eV_against_the_top_on_the_structures_mesh": 0.0, "parting_C2–O3_Å": 1.68, "bonded": "C to 1 Nb; O to 1 Nb"}, "after": {"eV_against_the_top_on_the_structures_mesh": -0.84, "parting_C2–O3_Å": 3.0, "bonded": "C to 2 Nb; O to 2 Nb"}}, "at_the_top": {"bonds_to_the_slab_Å": {"C2–Nb(s)": [2.27], "O3–Nb(s)": [2.14]}, "own_bonds_Å": {"O1–C2": 1.19, "C2–O3": 1.68, "O3–H4": 0.98}, "bader_charge_e": -0.76, "bader_charges_e": {"O1": -1.15, "C2": 0.89, "O3": -1.06, "H4": 0.57}, "work_function_eV": {"clean": 4.98, "with_it": 4.95}, "d_band_centre_of_the_bonded_atoms_when_clean_eV": 0.6, "largest_move_of_a_slab_atom_Å": 1.39, "wavenumbers_cm-1": "239i 77 110 192 244 321 416 502 610 928 1761 3583", "structure_Å": "O1 0.00 0.00 1.78; C2 0.19 -0.38 0.67; O3 1.43 -1.51 0.65; H4 1.85 -1.51 1.53; Nb(s) -0.57 -0.03 -1.45; Nb(s) 2.58 -1.17 -1.13"}}, "notes_on_the_results": {"doubts": ["The top moves an atom of the slab by 1.39 Å, so it doesn't simply lie on the face as that was cut."]}, "run_times": ["a search for a fragment's poses with the learned potential PET-MAD (91 atoms): 603 s on 16 vCPUs (AMD EPYC).", "a search for a step's saddles with the learned potential PET-MAD (91 atoms): 921 s on 16 vCPUs (AMD EPYC).", "rev-vdW-DF2 search for a saddle and its ends in our DFT code, with the learned potential PET-MAD choosing the steps (91 atoms): 593 s on 16 vCPUs (AMD EPYC).", "rev-vdW-DF2 relaxation of a slab in our DFT code (87 atoms): 33 s on 16 vCPUs (AMD EPYC).", "rev-vdW-DF2 single point on a slab in our DFT code, with a search for lower electronic states, 3 runs (87 to 91 atoms): 16 to 336 s each on 16 vCPUs (AMD EPYC).", "r²SCAN+rVV10 single point on a slab in our DFT code, with a search for lower electronic states, 2 runs (87 to 91 atoms): 89 to 411 s each on 16 vCPUs (AMD EPYC, Intel Xeon).", "optB88-vdW single point on a slab in our DFT code, with a search for lower electronic states, 2 runs (87 to 91 atoms): 48 to 250 s each on 16 vCPUs (AMD EPYC, Intel Xeon).", "RPBE single point on a slab in our DFT code, with a search for lower electronic states, 2 runs (87 to 91 atoms): 24 to 163 s each on 16 vCPUs (AMD EPYC, Intel Xeon).", "searches for saddles and their ends with a learned potential, and not DFT (91 atoms): 10 s on one shared H100.", "rev-vdW-DF2 force constants of an adsorbate by finite differences in our DFT code (91 atoms): 351 s on 16 vCPUs (AMD EPYC)."]}